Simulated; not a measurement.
{"subject": "A step of wet etching: the Si–O bond of Si(OSi(OH)₃)₂(OH)–OSi(OH)₃, attacked in water by H₃PO₄, with 3 further water molecules", "context": "The cluster is a free molecule that stands for one site of SiO₂, with no lattice to hold it. The etchant is met in hot phosphoric acid. Clusters and etchants are crossed systematically, so this needn't be a workable etch, and one step's rate isn't a film's etch rate.", "cluster_smiles": "O[Si](O)(O)O[Si:1](O)(O[Si](O)(O)O)[O:2][Si](O)(O)O", "etchant_smiles": "[OH:3]P(O)(O)=O", "numbered_atoms": "1 is the centre, 2 leaves it, and 3 or an atom like it attacks. Protons on N, O, S and halogens are free to move, so the names are of the starting forms.", "total_charge": 0, "method": {"search": "A learned potential (OrbMol-v2), with a correction for the solvent that we fitted to DFT, searched at random for the complexes, intermediates and saddles, with protons passing directly or by way of the other molecules. It kept only paths on which the named etchant breaks the named bond, though a water may bind the centre too, and which leave the cluster's other bonds whole. So an attack by another of the molecules, on another bond or on a capping group may be faster. Most of that search ran on a quicker network that we taught to copy the potential, which then refined the lowest. All structures are closed shells, so no path by way of radicals, or of the solid's own electrons and holes, was searched.", "structures_and_vibrations": "B3LYP-D4 in PySCF, in a C-PCM continuum of water with SMD's radii (but at least 2 Å for metals), then converged the lowest candidates, followed each saddle downhill to both its ends by relaxations in short steps, and gave the vibrations, by differences of its forces. Its basis is def2-SVP on H to F, and def2-TZVP on heavier atoms without the main groups' f functions, with diffuse functions on N, chalcogens and halogens. Every structure, vibration and energy here is from DFT or beyond. ", "energies": "Final energies are single points by PySCF, in the def2-TZVPD basis with density fitting, in SMD's continuum of water at 25 °C, with SMD18's radii for Br and I and at least 2 Å for each metal. Elements past Kr have def2's scalar-relativistic core potentials, and there is no other relativity, no spin–orbit coupling and no counterpoise correction. The second continuum is C-PCM, with 1.2 times the van der Waals radii (1.32 Å for H, and at least 2.4 Å for metals) and no surface tensions. The values in a vacuum are on the same structures. There most ions with two or more negative charges don't bind their last electrons, which only the basis holds in. CCSD(T) is a composite estimate of its basis limit in a vacuum, with ωB97M-V's solvation energy added: Hartree–Fock in quadruple zeta, MP2's correlation extrapolated from triple and quadruple zeta (both by PySCF), and Psi4's DLPNO-CCSD(T) less its local MP2 in triple zeta, with its normal cut-offs, but for a tight one on pairs and looser ones on triples. The bases are jun-cc-pV(n+d)Z for H, B to F and Al to Cl, cc-pwCVnZ for the d block, and aug-cc-pwCVnZ less its highest diffuse shell for the heavier p block, with core potentials from Cu on. The d block's outer cores and the heavier p block's d shells are correlated, and other cores are frozen. On 14 small reactions of ours, the local approximation was 0.014 eV (0.6% of their mean size) from canonical CCSD(T) on average, and at most 0.04 eV (3%), and bound every complex a little too weakly.", "charges_and_bond_orders": "Charges, Wiberg's bond orders (both in intrinsic atomic orbitals) and frontier levels are ωB97M-V's in SMD. Atoms are numbered by their lines in that point's own structure, and angles are in degrees.", "free_energies": "A free energy adds to each method's energy the zero-point and thermal terms of a rigid rotor and harmonic oscillator, with Grimme's free-rotor entropy for soft modes, at 1 mol/L. Each state is the lowest arrangement that was found for it, with no symmetry number or entropy of conformers, so values are for one bond. Changes of conformer and of hydrogen bonds, the moves of protons away from an intermediate's centre or within the reactants' and products' complexes, and a metal's uptake of water are all taken to be fast.", "barriers_and_rates": "The barrier is the largest rise in free energy along the path, from the separate reactants, their complex, or any intermediate that is reached before that rise's top. B3LYP-D4, with estimated thermal terms, judges which minima off the path are so reached. But where such a minimum seemed deep enough to raise the barrier, and its way in lay within about 30 kJ/mol of that top, ωB97M-V at 25 °C settles it for all methods. Every method's barrier is along the path that is lowest by ωB97M-V, which needn't be its own lowest. Rates are Eyring's, with no tunnelling or recrossing. The continuum is that of pure water at 25 °C at every temperature, which is a rough stand-in for a hot or concentrated bath, and its own entropy is counted in the energy. Bringing molecules together costs a gas's entropy here, so a barrier from the separate reactants probably grows too fast with temperature, by roughly 15 kJ/mol in 100 K, and these rates give no reliable activation energy."}, "known_errors": "These calculations missed their check against measurements, in every method. On 31 measured rates of molecules in water, ωB97M-V's barriers are 13 kJ/mol (17%) off on average, which is over a hundredfold in rate. It orders 49 of 53 clearly different pairs of molecules' rates rightly, but its differences are about as far off as the measured ones are large. Against 19 etch rates of Si, Ge and their compounds, each taken as one site's barrier, it's 27 kJ/mol (30%) off, and orders only 16 of 21 clear pairs rightly, so it doesn't predict selectivities. Its 22 activation energies are 30 kJ/mol (51%) too low on average. No molecule tested an oxidation, fluoride's attack on Si, or any bond of Si or Ge but Si–O, and nothing tested HfO₂, ZrO₂, a low-k film or any III–V compound but AlN. For Si–O bonds, ωB97M-V's barriers are 13 kJ/mol (19%) too high on average for four methylsiloxanes with H₃O⁺ and OH⁻, but 30 (30%) too low against six etch rates of silica. In our own tests, three new searches in place of the one, with an earlier and less thorough way of following them up, moved 102 barriers by 4 kJ/mol (6%) on average, 13 of them by over 10, and by at most 26. Converging and vibrating the structures again in a triple-zeta basis on every atom moved 21 smaller cases' barriers by 1.2 kJ/mol (1.4%) on average, and by at most 4. The forces leave out the grid's response. Adding it, on a finer grid, moved 34 structures' free energies by 0.3 kJ/mol on average (0.4% of a typical barrier), and by at most 3.", "separate_reactants": {"about": "The zero of every level is the cluster alone at 1 mol/L, and the etchant together with its waters at 1 mol/L, each in the continuum.", "cluster": {"centre": "Si6", "centre's_charge": 1.98, "centre's_neighbours": [{"atoms": "Si6–O13", "group": "O(Si), which leaves", "length_ang": 1.62, "bond_order": 0.72, "charge": -1.02, "hydrogen_bonds_accepted": 0}, {"atoms": "Si6–O5", "group": "O(Si)", "length_ang": 1.625, "bond_order": 0.71, "charge": -1.02, "hydrogen_bonds_accepted": 0, "angle_from_the_leaving_atom": 110}, {"atoms": "Si6–O7", "group": "OH", "length_ang": 1.621, "bond_order": 0.78, "charge": -0.9, "hydrogen_bonds_accepted": 0, "angle_from_the_leaving_atom": 106}, {"atoms": "Si6–O8", "group": "O(Si)", "length_ang": 1.624, "bond_order": 0.71, "charge": -1.02, "hydrogen_bonds_accepted": 0, "angle_from_the_leaving_atom": 110}], "highest_filled_eV": -11.511, "lowest_empty_eV": 0.395}, "etchant_with_its_waters": {"molecules": "H₃PO₄ + 3 H₂O", "highest_filled_eV": -11.023, "imaginary_modes_counted_as_real_per_cm": ["14i"]}}, "mechanism": "associative: the centre takes a new group, and the bond breaks afterwards", "lowest_path_found": [{"point": "the reactants' complex", "molecules": "Si₄H₁₀O₁₃ + H₃PO₄ + 3 H₂O", "free_energy_at_25_C_kJ_per_mol": {"ωB97M-V": 6.0, "PBE0-D3(BJ)": -10.0, "r²SCAN-D4": -10.7, "LC-ωPBE-D3(BJ)": 1.1, "ωB97M-V in C-PCM": 3.2}, "energy_without_thermal_terms_by_ωB97M-V_kJ_per_mol": -68.5, "centre": "Si6", "centre's_charge": 1.98, "centre's_neighbours": [{"atoms": "Si6–O13", "group": "O(Si), which leaves", "length_ang": 1.615, "bond_order": 0.71, "charge": -1.02, "hydrogen_bonds_accepted": 0}, {"atoms": "Si6–O5", "group": "O(Si)", "length_ang": 1.624, "bond_order": 0.72, "charge": -1.02, "hydrogen_bonds_accepted": 0, "angle_from_the_leaving_atom": 108}, {"atoms": "Si6–O7", "group": "OH", "length_ang": 1.629, "bond_order": 0.77, "charge": -0.91, "hydrogen_bonds_accepted": 0, "angle_from_the_leaving_atom": 112}, {"atoms": "Si6–O8", "group": "O(Si)", "length_ang": 1.614, "bond_order": 0.73, "charge": -1.02, "hydrogen_bonds_accepted": 0, "angle_from_the_leaving_atom": 110}]}, {"point": "saddle 1", "what": "Between the two ends of its descents, Si6–O18 forms.", "unstable_mode_per_cm": "118i", "that_mode_mostly_changes": ["Si6–O18"], "free_energy_at_25_C_kJ_per_mol": {"ωB97M-V": 66.3, "PBE0-D3(BJ)": 65.6, "r²SCAN-D4": 58.4, "LC-ωPBE-D3(BJ)": 66.8, "ωB97M-V in C-PCM": 69.4}, "energy_without_thermal_terms_by_ωB97M-V_kJ_per_mol": -27.0, "centre": "Si6", "centre's_charge": 1.91, "centre's_neighbours": [{"atoms": "Si6–O13", "group": "O(Si), which leaves", "length_ang": 1.64, "bond_order": 0.68, "charge": -1.01, "hydrogen_bonds_accepted": 0}, {"atoms": "Si6–O5", "group": "O(Si)", "length_ang": 1.621, "bond_order": 0.71, "charge": -1.0, "hydrogen_bonds_accepted": 0, "angle_from_the_leaving_atom": 115}, {"atoms": "Si6–O7", "group": "OH", "length_ang": 1.651, "bond_order": 0.73, "charge": -0.88, "hydrogen_bonds_accepted": 1, "angle_from_the_leaving_atom": 115}, {"atoms": "Si6–O8", "group": "O(Si)", "length_ang": 1.681, "bond_order": 0.64, "charge": -1.03, "hydrogen_bonds_accepted": 0, "angle_from_the_leaving_atom": 101}, {"atoms": "Si6–O18", "group": "O(P)", "length_ang": 2.28, "bond_order": 0.22, "charge": -1.02, "hydrogen_bonds_accepted": 0, "angle_from_the_leaving_atom": 84}]}, {"point": "intermediate 1", "what": "an adduct", "molecules": "Si₄H₁₂PO₁₇⁻ + H₃O⁺ + 2 H₂O", "free_energy_at_25_C_kJ_per_mol": {"ωB97M-V": 59.8, "PBE0-D3(BJ)": 58.1, "r²SCAN-D4": 51.5, "LC-ωPBE-D3(BJ)": 57.7, "ωB97M-V in C-PCM": 60.7}, "energy_without_thermal_terms_by_ωB97M-V_kJ_per_mol": -35.4, "centre": "Si6", "centre's_charge": 1.88, "centre's_neighbours": [{"atoms": "Si6–O13", "group": "O(Si), which leaves", "length_ang": 1.664, "bond_order": 0.64, "charge": -1.02, "hydrogen_bonds_accepted": 0}, {"atoms": "Si6–O5", "group": "O(Si)", "length_ang": 1.653, "bond_order": 0.67, "charge": -1.01, "hydrogen_bonds_accepted": 0, "angle_from_the_leaving_atom": 116}, {"atoms": "Si6–O7", "group": "OH", "length_ang": 1.677, "bond_order": 0.7, "charge": -0.88, "hydrogen_bonds_accepted": 1, "angle_from_the_leaving_atom": 117}, {"atoms": "Si6–O8", "group": "O(Si)", "length_ang": 1.735, "bond_order": 0.57, "charge": -1.03, "hydrogen_bonds_accepted": 0, "angle_from_the_leaving_atom": 95}, {"atoms": "Si6–O18", "group": "O(P)", "length_ang": 1.874, "bond_order": 0.43, "charge": -0.97, "hydrogen_bonds_accepted": 0, "angle_from_the_leaving_atom": 89}]}, {"point": "saddle 2", "what": "Between the two ends of its descents, H42 moves from O24 to O13.", "unstable_mode_per_cm": "535i", "that_mode_mostly_changes": ["O13–H42", "O24–H42"], "free_energy_at_25_C_kJ_per_mol": {"ωB97M-V": 66.4, "PBE0-D3(BJ)": 59.8, "r²SCAN-D4": 54.2, "LC-ωPBE-D3(BJ)": 60.3, "ωB97M-V in C-PCM": 62.3}, "energy_without_thermal_terms_by_ωB97M-V_kJ_per_mol": -13.7, "centre": "Si6", "centre's_charge": 1.89, "centre's_neighbours": [{"atoms": "Si6–O13", "group": "O(Si), which leaves", "length_ang": 1.843, "bond_order": 0.44, "charge": -0.92, "hydrogen_bonds_accepted": 1}, {"atoms": "Si6–O5", "group": "O(Si)", "length_ang": 1.65, "bond_order": 0.66, "charge": -1.01, "hydrogen_bonds_accepted": 0, "angle_from_the_leaving_atom": 89}, {"atoms": "Si6–O7", "group": "OH", "length_ang": 1.653, "bond_order": 0.75, "charge": -0.9, "hydrogen_bonds_accepted": 0, "angle_from_the_leaving_atom": 87}, {"atoms": "Si6–O8", "group": "O(Si)", "length_ang": 1.649, "bond_order": 0.67, "charge": -1.01, "hydrogen_bonds_accepted": 0, "angle_from_the_leaving_atom": 91}, {"atoms": "Si6–O21", "group": "O(P)", "length_ang": 1.824, "bond_order": 0.48, "charge": -0.97, "hydrogen_bonds_accepted": 0, "angle_from_the_leaving_atom": 176}], "other_changing_bonds": [{"atoms": "O13–H42", "length_ang": 1.207, "bond_order": 0.41}, {"atoms": "O24–H42", "length_ang": 1.206, "bond_order": 0.42}]}, {"point": "intermediate 2", "what": "an adduct", "molecules": "Si₄H₁₃PO₁₇ + 3 H₂O", "free_energy_at_25_C_kJ_per_mol": {"ωB97M-V": 56.4, "PBE0-D3(BJ)": 56.0, "r²SCAN-D4": 50.8, "LC-ωPBE-D3(BJ)": 55.0, "ωB97M-V in C-PCM": 50.4}, "energy_without_thermal_terms_by_ωB97M-V_kJ_per_mol": -29.0, "centre": "Si6", "centre's_charge": 1.9, "centre's_neighbours": [{"atoms": "Si6–O13", "group": "OH(Si), which leaves", "length_ang": 2.006, "bond_order": 0.32, "charge": -0.85, "hydrogen_bonds_accepted": 0}, {"atoms": "Si6–O5", "group": "O(Si)", "length_ang": 1.64, "bond_order": 0.67, "charge": -1.01, "hydrogen_bonds_accepted": 0, "angle_from_the_leaving_atom": 85}, {"atoms": "Si6–O7", "group": "OH", "length_ang": 1.643, "bond_order": 0.76, "charge": -0.9, "hydrogen_bonds_accepted": 0, "angle_from_the_leaving_atom": 85}, {"atoms": "Si6–O8", "group": "O(Si)", "length_ang": 1.635, "bond_order": 0.69, "charge": -1.02, "hydrogen_bonds_accepted": 0, "angle_from_the_leaving_atom": 86}, {"atoms": "Si6–O21", "group": "O(P)", "length_ang": 1.755, "bond_order": 0.54, "charge": -0.97, "hydrogen_bonds_accepted": 0, "angle_from_the_leaving_atom": 178}]}, {"point": "saddle 3", "what": "Between the two ends of its descents, Si6–O13 breaks.", "unstable_mode_per_cm": "80i", "that_mode_mostly_changes": ["Si6–O13"], "free_energy_at_25_C_kJ_per_mol": {"ωB97M-V": 58.4, "PBE0-D3(BJ)": 58.6, "r²SCAN-D4": 53.5, "LC-ωPBE-D3(BJ)": 58.7, "ωB97M-V in C-PCM": 52.9}, "energy_without_thermal_terms_by_ωB97M-V_kJ_per_mol": -28.0, "centre": "Si6", "centre's_charge": 1.92, "centre's_neighbours": [{"atoms": "Si6–O13", "group": "OH(Si), which leaves", "length_ang": 2.205, "bond_order": 0.23, "charge": -0.87, "hydrogen_bonds_accepted": 0}, {"atoms": "Si6–O5", "group": "O(Si)", "length_ang": 1.63, "bond_order": 0.69, "charge": -1.01, "hydrogen_bonds_accepted": 0, "angle_from_the_leaving_atom": 82}, {"atoms": "Si6–O7", "group": "OH", "length_ang": 1.634, "bond_order": 0.77, "charge": -0.9, "hydrogen_bonds_accepted": 0, "angle_from_the_leaving_atom": 81}, {"atoms": "Si6–O8", "group": "O(Si)", "length_ang": 1.625, "bond_order": 0.71, "charge": -1.01, "hydrogen_bonds_accepted": 0, "angle_from_the_leaving_atom": 82}, {"atoms": "Si6–O21", "group": "O(P)", "length_ang": 1.722, "bond_order": 0.57, "charge": -0.97, "hydrogen_bonds_accepted": 0, "angle_from_the_leaving_atom": 178}]}, {"point": "the products' complex", "molecules": "Si₃H₉PO₁₃ + SiH₄O₄ + 3 H₂O", "free_energy_at_25_C_kJ_per_mol": {"ωB97M-V": 23.6, "PBE0-D3(BJ)": 13.1, "r²SCAN-D4": 9.7, "LC-ωPBE-D3(BJ)": 21.7, "ωB97M-V in C-PCM": 22.7}, "energy_without_thermal_terms_by_ωB97M-V_kJ_per_mol": -58.0, "centre": "Si6", "centre's_charge": 1.97, "centre's_neighbours": [{"atoms": "Si6–O13", "group": "OH(Si), which leaves", "length_ang": 4.789, "bond_order": 0, "charge": -0.89, "hydrogen_bonds_accepted": 1}, {"atoms": "Si6–O5", "group": "O(Si)", "length_ang": 1.613, "bond_order": 0.74, "charge": -1.01, "hydrogen_bonds_accepted": 0}, {"atoms": "Si6–O7", "group": "OH", "length_ang": 1.62, "bond_order": 0.79, "charge": -0.9, "hydrogen_bonds_accepted": 0}, {"atoms": "Si6–O8", "group": "O(Si)", "length_ang": 1.61, "bond_order": 0.75, "charge": -1.01, "hydrogen_bonds_accepted": 0}, {"atoms": "Si6–O21", "group": "O(P)", "length_ang": 1.652, "bond_order": 0.65, "charge": -0.98, "hydrogen_bonds_accepted": 0}]}], "barrier": {"at_25_C_kJ_per_mol": {"ωB97M-V": 66.4, "PBE0-D3(BJ)": 75.6, "r²SCAN-D4": 69.1, "LC-ωPBE-D3(BJ)": 66.8, "ωB97M-V in C-PCM": 69.4}, "range_over_the_methods_kJ_per_mol": 9.2, "that_range_as_percent_of_ωB97M-V's_barrier": 14, "by_ωB97M-V_it_runs": "from the separate reactants to saddle 2", "its_parts_by_ωB97M-V_kJ_per_mol": {"energy_in_a_vacuum": -107.5, "the_continuum": 93.8, "zero_point_energy": 8.8, "thermal_enthalpy": -7.9, "minus_T_times_entropy": 79.3}, "the_same_rise_by_the_structures'_B3LYP-D4_kJ_per_mol": 48.0}, "rates": [{"celsius": 25, "barrier_by_ωB97M-V_kJ_per_mol": 66.4, "log10_of_the_rate_per_second_with_1_mol_per_L_of_etchant": {"ωB97M-V": 1.2, "PBE0-D3(BJ)": -0.4, "r²SCAN-D4": 0.7, "LC-ωPBE-D3(BJ)": 1.1, "ωB97M-V in C-PCM": 0.6}, "log10_of_the_dilute_rate_constant_from_the_separate_reactants_by_ωB97M-V_L_per_mol_s": 1.2}, {"celsius": 80, "barrier_by_ωB97M-V_kJ_per_mol": 81.1, "log10_of_the_rate_per_second_with_1_mol_per_L_of_etchant": {"ωB97M-V": 0.9, "PBE0-D3(BJ)": 1.0, "r²SCAN-D4": 2.0, "LC-ωPBE-D3(BJ)": 0.8, "ωB97M-V in C-PCM": 0.4}}, {"celsius": 160, "barrier_by_ωB97M-V_kJ_per_mol": 102.7, "log10_of_the_rate_per_second_with_1_mol_per_L_of_etchant": {"ωB97M-V": 0.6, "PBE0-D3(BJ)": 0.7, "r²SCAN-D4": 1.5, "LC-ωPBE-D3(BJ)": 0.5, "ωB97M-V in C-PCM": 0.2}}], "net_reaction": {"about": "That bond's reaction with the neutral reagent, between separate molecules in the continuum with no explicit water, each at 1 mol/L but for water, which is pure. Against eight measured equilibria, ωB97M-V's net reactions are 28 kJ/mol (109%) too favourable for the four in which HF replaces a borate's OH, and 6 (47%) off on average for the rest.", "smiles": "O=P(O)(O)O + O[Si](O)(O)O[Si](O)(O[Si](O)(O)O)O[Si](O)(O)O >> O=P(O)(O)O[Si](O)(O[Si](O)(O)O)O[Si](O)(O)O + O[Si](O)(O)O", "free_energy_at_25_C_kJ_per_mol": {"ωB97M-V": 2.8, "PBE0-D3(BJ)": 1.0, "r²SCAN-D4": 2.1, "LC-ωPBE-D3(BJ)": 1.0, "CCSD(T)": 3.0, "ωB97M-V in C-PCM": 2.7}, "energy_without_thermal_terms_by_ωB97M-V_kJ_per_mol": 3.3}, "other_saddles_or_held_points": {"about": "These are the structures' own B3LYP-D4 energies, with no thermal terms, above the reactants' complex. None is on the paths above.", "list": [{"between": ["the reactants' complex", "an adduct"], "is_a_saddle": true, "energy_kJ_per_mol": 61.3, "changing_bonds_ang": ["Si–O 2.35", "O–H 1.10", "O–H 1.34"]}, {"between": ["the products' complex", "intermediate 1"], "is_a_saddle": true, "energy_kJ_per_mol": 65.9, "changing_bonds_ang": ["Si–O 1.87", "O–H 1.23", "O–H 1.19"]}, {"between": ["the reactants' complex", "intermediate 2"], "is_a_saddle": true, "energy_kJ_per_mol": 69.7, "changing_bonds_ang": ["Si–O 2.26", "O–H 1.54", "O–H 1.03"]}]}, "starts_in_the_search": 10240, "series": ["Si(OH)–OSi(OH)₃, with OH or OSi(OH)₃ on the centre, in which what changes is the number of OSi(OH)₃ groups on the centre", "Si(OSi(OH)₃)₂(OH)–OSi(OH)₃ with each etchant"], "structures_ang": {"the separate cluster": ["O -2.618 0.255 -0.659", "Si -1.614 1.100 -1.651", "O -2.492 2.291 -2.328", "O -0.960 0.195 -2.828", "O -0.476 1.691 -0.649", "Si 0.790 1.401 0.327", "O 1.569 2.771 0.706", "O 1.781 0.346 -0.412", "Si 2.101 -1.190 -0.841", "O 3.571 -1.328 -1.524", "O 2.015 -2.190 0.434", "O 0.990 -1.519 -2.007", "O 0.267 0.775 1.727", "Si -0.716 -0.277 2.486", "O -0.092 -1.750 2.104", "O -2.259 -0.089 2.021", "O -0.628 -0.115 4.102", "H -3.347 -0.261 -1.034", "H -2.120 2.798 -3.066", "H -0.255 -0.455 -2.589", "H 2.009 3.285 0.012", "H 4.362 -1.338 -0.964", "H 1.265 -2.086 1.068", "H 0.954 -2.401 -2.408", "H -0.553 -2.557 2.381", "H -2.454 0.027 1.059", "H -1.088 0.621 4.533"], "the reactants' complex": ["O -2.589 -1.432 0.037", "Si -2.251 -1.559 1.640", "O -1.316 -2.870 1.840", "O -3.585 -1.675 2.570", "O -1.525 -0.189 2.149", "Si -0.396 0.923 1.797", "O -0.533 2.205 2.792", "O 1.076 0.314 2.057", "Si 2.579 -0.130 1.610", "O 2.646 -1.717 1.298", "O 3.638 0.238 2.800", "O 3.045 0.711 0.289", "O -0.567 1.345 0.247", "Si -0.584 2.026 -1.214", "O -0.068 0.946 -2.334", "O -2.153 2.442 -1.481", "O 0.342 3.349 -1.313", "O 0.002 -4.104 -2.146", "P 0.403 -2.725 -1.472", "O 1.611 -2.309 -2.319", "O -0.751 -1.689 -1.780", "O 0.624 -2.865 0.001", "O -4.065 0.626 -0.616", "O 2.583 3.359 0.205", "O 2.495 -0.024 -2.253", "H -3.172 -0.660 -0.255", "H -0.569 -2.970 1.194", "H -4.157 -2.452 2.477", "H -1.372 2.689 2.831", "H 1.900 -2.147 0.801", "H 3.502 -0.134 3.685", "H 2.920 1.696 0.281", "H -0.380 0.017 -2.241", "H -2.396 2.841 -2.331", "H 1.187 3.387 -0.798", "H -0.649 -4.630 -1.649", "H 2.016 -1.293 -2.255", "H -1.482 -1.615 -1.076", "H -3.457 1.313 -0.971", "H -4.704 0.452 -1.324", "H 3.329 3.881 -0.135", "H 2.389 3.731 1.082", "H 2.766 0.204 -1.327", "H 1.669 0.495 -2.394"], "saddle 1": ["O -0.627 2.865 -3.359", "Si -0.135 1.478 -2.653", "O 1.466 1.314 -2.840", "O -0.980 0.268 -3.407", "O -0.618 1.356 -1.127", "Si -0.772 1.002 0.448", "O -0.971 2.185 1.582", "O -2.339 0.392 0.432", "Si -3.187 -0.651 -0.471", "O -2.425 -2.114 -0.507", "O -4.659 -0.727 0.237", "O -3.387 -0.196 -2.025", "O 0.065 -0.313 0.955", "Si 0.098 -1.524 2.025", "O -1.238 -2.481 1.953", "O 1.347 -2.456 1.493", "O 0.262 -0.998 3.548", "O 1.266 2.024 0.484", "P 2.614 1.383 0.409", "O 2.877 0.416 -0.726", "O 2.962 0.641 1.772", "O 3.652 2.600 0.289", "O 2.026 -1.953 -0.992", "O 1.094 1.561 3.522", "O -0.193 -2.172 -2.209", "H -0.089 3.663 -3.246", "H 2.019 0.948 -2.102", "H -0.988 0.225 -4.376", "H -1.874 2.225 1.934", "H -2.061 -2.418 0.356", "H -5.330 -1.316 -0.139", "H -2.591 -0.080 -2.589", "H -1.939 -2.354 2.612", "H 1.509 -3.327 1.887", "H 0.588 -0.071 3.681", "H 4.577 2.328 0.165", "H 1.827 -2.253 -0.055", "H 2.423 1.006 2.524", "H 1.120 -1.989 -1.504", "H 2.346 -0.975 -0.897", "H 1.203 2.125 4.302", "H 0.422 1.994 2.951", "H -0.417 -1.394 -2.761", "H -0.946 -2.236 -1.578"], "intermediate 1": ["O -0.638 2.754 -3.488", "Si -0.141 1.398 -2.724", "O 1.467 1.252 -2.907", "O -0.962 0.155 -3.453", "O -0.635 1.312 -1.204", "Si -0.594 1.065 0.430", "O -0.936 2.214 1.603", "O -2.216 0.451 0.466", "Si -3.091 -0.580 -0.403", "O -2.377 -2.073 -0.452", "O -4.557 -0.635 0.333", "O -3.347 -0.164 -1.965", "O 0.114 -0.349 0.948", "Si 0.132 -1.523 2.043", "O -1.201 -2.490 2.001", "O 1.382 -2.476 1.538", "O 0.297 -0.973 3.560", "O 1.091 1.886 0.423", "P 2.518 1.380 0.377", "O 2.858 0.404 -0.715", "O 2.915 0.762 1.773", "O 3.354 2.723 0.196", "O 2.024 -2.006 -0.965", "O 1.068 1.627 3.511", "O -0.189 -2.230 -2.162", "H -0.117 3.565 -3.385", "H 2.016 0.890 -2.170", "H -0.963 0.087 -4.421", "H -1.851 2.152 1.915", "H -2.017 -2.384 0.409", "H -5.238 -1.212 -0.042", "H -2.572 -0.103 -2.562", "H -1.893 -2.359 2.668", "H 1.524 -3.347 1.938", "H 0.605 -0.040 3.683", "H 4.313 2.596 0.089", "H 1.836 -2.293 -0.021", "H 2.364 1.131 2.522", "H 1.109 -2.048 -1.474", "H 2.334 -1.034 -0.889", "H 1.197 2.203 4.280", "H 0.357 2.033 2.963", "H -0.402 -1.470 -2.745", "H -0.940 -2.250 -1.522"], "saddle 2": ["O 2.311 -3.151 -0.025", "Si 2.520 -1.525 0.202", "O 3.309 -0.968 -1.089", "O 3.359 -1.251 1.584", "O 1.109 -0.784 0.425", "Si -0.526 -0.739 0.645", "O -1.306 -1.544 1.860", "O -1.389 0.243 -0.360", "Si -1.227 1.384 -1.492", "O 0.336 1.887 -1.568", "O -2.147 2.653 -1.019", "O -1.749 0.832 -2.935", "O -0.288 0.651 1.832", "Si 1.046 1.575 2.163", "O 2.183 0.777 3.007", "O 0.576 2.736 3.221", "O 1.651 2.214 0.796", "O 0.514 -3.714 -1.937", "P -0.623 -2.618 -1.900", "O -1.931 -3.400 -2.336", "O -0.776 -2.182 -0.441", "O -0.408 -1.533 -2.902", "O 1.747 0.070 -2.966", "O -2.326 1.258 2.971", "O -3.452 2.965 1.387", "H 2.070 -3.694 0.743", "H 2.789 -0.568 -1.840", "H 4.298 -1.479 1.661", "H -1.659 -2.405 1.594", "H 0.943 1.326 -2.121", "H -2.187 3.453 -1.565", "H -1.404 -0.075 -3.125", "H 2.680 0.054 2.564", "H -0.059 3.403 2.921", "H 1.183 2.107 -0.067", "H 1.224 -3.592 -1.245", "H -2.192 -4.135 -1.754", "H -2.804 1.929 2.372", "H 1.016 -0.595 -3.064", "H 2.084 0.248 -3.857", "H -2.903 0.479 3.046", "H -1.306 0.941 2.412", "H -3.301 3.877 1.682", "H -2.986 2.890 0.521"], "intermediate 2": ["O 3.376 -0.476 -0.806", "Si 2.666 -1.130 0.484", "O 3.520 -0.830 1.851", "O 2.545 -2.756 0.219", "O 1.221 -0.470 0.786", "Si -0.401 -0.607 0.990", "O -1.028 -1.265 2.359", "O -1.375 0.286 0.028", "Si -1.417 1.395 -1.147", "O 0.054 2.094 -1.336", "O -2.483 2.517 -0.625", "O -1.938 0.689 -2.530", "O -0.214 1.053 2.101", "Si 1.131 2.028 2.304", "O 1.641 2.581 0.868", "O 2.291 1.261 3.134", "O 0.652 3.317 3.187", "O 0.602 -3.658 -1.481", "P -0.481 -2.513 -1.426", "O -1.791 -3.283 -1.799", "O -0.571 -2.084 0.058", "O -0.195 -1.386 -2.368", "O 1.711 0.446 -2.655", "O -2.468 2.311 2.221", "O -3.740 -1.612 -2.247", "H 2.820 -0.097 -1.542", "H 4.480 -0.965 1.888", "H 2.422 -3.335 0.988", "H -1.333 -2.179 2.253", "H 0.718 1.600 -1.891", "H -2.615 3.346 -1.109", "H -1.375 -0.096 -2.746", "H 1.079 2.450 0.068", "H 2.790 0.512 2.734", "H 0.434 3.194 4.123", "H 1.401 -3.443 -0.929", "H -2.581 -2.663 -1.978", "H -3.209 1.763 2.522", "H 2.004 0.599 -3.566", "H 1.077 -0.318 -2.679", "H -2.645 2.487 1.273", "H -1.116 1.515 2.225", "H -3.321 -0.730 -2.317", "H -4.340 -1.548 -1.487"], "saddle 3": ["O 3.317 -0.530 -0.820", "Si 2.623 -1.205 0.466", "O 3.488 -0.919 1.827", "O 2.497 -2.827 0.181", "O 1.171 -0.564 0.786", "Si -0.438 -0.728 0.984", "O -1.023 -1.303 2.398", "O -1.388 0.269 0.121", "Si -1.428 1.353 -1.082", "O 0.055 2.008 -1.313", "O -2.458 2.508 -0.563", "O -1.995 0.633 -2.438", "O -0.157 1.079 2.217", "Si 1.210 2.008 2.337", "O 2.383 1.232 3.144", "O 0.887 3.295 3.300", "O 1.693 2.484 0.857", "O 0.519 -3.736 -1.471", "P -0.561 -2.592 -1.429", "O -1.870 -3.350 -1.811", "O -0.673 -2.163 0.061", "O -0.261 -1.451 -2.346", "O 1.660 0.361 -2.689", "O -2.457 2.356 2.274", "O -3.806 -1.666 -2.195", "H 2.760 -0.168 -1.564", "H 4.447 -1.060 1.852", "H 2.399 -3.419 0.945", "H -1.366 -2.209 2.350", "H 0.693 1.506 -1.890", "H -2.572 3.333 -1.058", "H -1.437 -0.149 -2.676", "H 2.836 0.463 2.731", "H 0.332 4.006 2.946", "H 1.108 2.330 0.079", "H 1.329 -3.512 -0.939", "H -2.662 -2.723 -1.968", "H -2.421 3.213 2.727", "H 1.951 0.517 -3.601", "H 1.024 -0.399 -2.712", "H -2.578 2.569 1.324", "H -1.035 1.560 2.321", "H -3.386 -0.782 -2.229", "H -4.408 -1.631 -1.434"], "the products' complex": ["O 2.295 -1.008 -1.365", "Si 2.051 0.254 -2.359", "O 2.713 1.501 -1.518", "O 2.676 0.098 -3.851", "O 0.462 0.510 -2.606", "Si -1.020 0.310 -2.002", "O -2.035 -0.324 -3.094", "O -1.677 1.693 -1.503", "Si -2.139 2.526 -0.168", "O -2.829 1.430 0.840", "O -0.889 3.300 0.511", "O -3.177 3.708 -0.593", "O 0.176 0.175 2.633", "Si 1.582 0.635 1.938", "O 2.369 -0.649 1.304", "O 2.476 1.364 3.095", "O 1.287 1.758 0.786", "O -1.042 -1.979 1.421", "P -1.721 -1.776 0.026", "O -1.807 -3.006 -0.794", "O -0.846 -0.663 -0.679", "O -3.108 -1.115 0.309", "O 1.155 -3.198 1.369", "O -2.107 1.533 3.350", "O 0.973 -3.320 -1.420", "H 1.787 -1.863 -1.467", "H 2.893 2.341 -1.968", "H 3.628 -0.053 -3.959", "H -1.757 -1.077 -3.637", "H -3.067 -0.132 0.559", "H -0.057 2.779 0.649", "H -4.082 3.476 -0.851", "H 2.397 -0.768 0.319", "H 2.650 0.896 3.925", "H 1.870 1.811 -0.007", "H -0.327 -0.562 2.215", "H -0.009 -3.311 -1.407", "H -2.619 1.510 1.825", "H -0.157 -2.553 1.415", "H 1.728 -2.410 1.496", "H -1.956 2.436 3.669", "H -1.211 1.145 3.224", "H 1.241 -3.407 0.411", "H 1.234 -4.015 -2.043"]}, "run_times": ["search by a learned potential (OrbMol-v2) plus a model of solvation (44 atoms): 1,036 s on 32 vCPUs (AMD EPYC).", "convergence of saddles, with the descents to their ends, by B3LYP-D4 in C-PCM water, in PySCF, 7 runs (44 atoms): 2,100 to 8,672 s each on 32 vCPUs (AMD EPYC, Intel Xeon).", "relaxation of the lowest candidates by B3LYP-D4 in C-PCM water, in PySCF, 5 runs (44 atoms): 141 to 2,260 s each on 32 vCPUs (AMD EPYC).", "vibrations by B3LYP-D4 in C-PCM water, in PySCF, 30 runs (26 to 44 atoms): 726 to 3,024 s each on 32 vCPUs (AMD EPYC, Intel Xeon).", "def2-TZVPD single points in PySCF, in four functionals in SMD water, and in ωB97M-V also in C-PCM and a vacuum, 8 runs (44 atoms): 1,106 to 1,462 s each on 32 vCPUs (AMD EPYC, Intel Xeon).", "search by a learned potential (OrbMol-v2) plus a model of solvation, 3 runs (17 to 27 atoms): 428 to 611 s each on 16 vCPUs (AMD EPYC, Intel Xeon).", "relaxation of the lowest candidates by B3LYP-D4 in C-PCM water, in PySCF, 2 runs (26 to 27 atoms): 572 to 616 s each on 16 vCPUs (AMD EPYC).", "relaxation of the lowest candidates by B3LYP-D4 in C-PCM water, in PySCF, 3 runs (8 to 17 atoms): 57 to 276 s each on 4 vCPUs (AMD EPYC).", "vibrations by B3LYP-D4 in C-PCM water, in PySCF (17 atoms): 212 s on 16 vCPUs (AMD EPYC).", "search by a learned potential (OrbMol-v2) plus a model of solvation, 2 runs (8 to 9 atoms): 161 to 208 s each on 4 vCPUs (AMD EPYC).", "vibrations by B3LYP-D4 in C-PCM water, in PySCF, 2 runs (8 to 9 atoms): 62 to 79 s each on 4 vCPUs (AMD EPYC).", "def2-TZVPD single points in PySCF, in four functionals in SMD water, and in ωB97M-V also in C-PCM and a vacuum, 2 runs (26 to 27 atoms): 858 to 998 s each on 8 vCPUs (AMD EPYC).", "def2-TZVPD single points in PySCF, in four functionals in SMD water, and in ωB97M-V also in C-PCM and a vacuum, 3 runs (8 to 17 atoms): 118 to 200 s each on 4 vCPUs (AMD EPYC, Intel Xeon)."]}